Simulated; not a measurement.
{"formula": "Y6CoZn5", "space_group": "Immm", "property": "magnetocrystalline anisotropy and orbital moments", "method": {"name": "r²SCAN with spin–orbit coupling, in the projected form, by second variation, summed by tetrahedra", "program": "dft", "known_error": "On 20 ferromagnetic metals in our tests, given their measured structures and orders, it had the measured easy direction for 16 and the anisotropy constant within a factor of two for 10, but another order can reverse its sign. r²SCAN has no unique form for spins that can tilt. On 60 random magnets with small cells, in the DFT code but with smearing, older PAW data and coarser k-meshes, the spin–orbit part in its multicollinear form, which we trust less, differed from the projected form's by a median of 21%, and had the other sign for 6. In the projected form, second variation came within 10% of self-consistent runs for 56 of the 58 of those that had both."}, "notes": ["The anisotropy is for 0 K, and includes the dipolar energy. We haven't tested the orbital moments against measurements.", "An element's sites are numbered as they come in the structure.", "The remaining notes are on the crystal's structure and ground state.", "r²SCAN puts the magnetic metals Cr, Fe and Co too low in energy beside many of their compounds, so one that has been made can seem unstable, most of all where that element is among its competing phases.", "r²SCAN can give a metal moments that are too large, or that the real one lacks, and can choose the wrong order."], "structure": {"cell": {"a": 4.998, "b": 7.089, "c": 14.979}, "sites": [["Y", "4g", 0, 0.2415, 0], ["Y", "8l", 0, 0.2546, 0.337], ["Co", "2b", 0, 0.5, 0.5], ["Zn", "2c", 0.5, 0.5, 0], ["Zn", "4i", 0, 0, 0.1691], ["Zn", "4j", 0.5, 0, 0.3331]], "relaxed_in": "r²SCAN", "starting_structure": "a calculated one from the Alexandria database"}, "values": {"anisotropy_constant_MJ_per_m3": 0.0039, "anisotropy_energy_meV_per_magnetic_atom": 0.0065, "easy_axis": "b", "hard_axis": "c", "direction_is_clear_of_the_k_point_error": false, "orbital_moments_μB": {"spins along b": {"Y1": -0.005, "Y2": -0.004, "Co": 0.065}, "spins along a": {"Y1": -0.004, "Y2": -0.005, "Co": 0.065}}}, "ground_state": {"method": "r²SCAN", "program": "dft", "energy_above_hull_meV_per_atom": 1, "magnetic_order": "ferrimagnetic"}, "notes_on_the_results": {"notes": ["Spin–orbit coupling is added to the collinear state by second variation. In r²SCAN the spin moments within atomic spheres are Y1 0.11, Y2 0.10, Co −1.63, Zn1 0.04 μB.", "The easiest direction comes out as b. Spins along a cost 0.0065 meV per magnetic atom more, and along c, the hardest, 0.0239. The barrier between the first two is K = 0.0039 MJ/m³, to within about 0.0047 from the k-points and how they are summed. K is too near its error, so which direction is easier isn't settled.", "In meV per magnetic atom, the energy along a less that along b is made of +0.0093 from spin–orbit coupling in second variation with smearing, −0.0013 from removing the smearing and −0.0016 from the dipolar fields between the atoms (without a sample's shape). Half the change in each element's spin–orbit energy is Y −0.0005, Co +0.0076, Zn +0.0022. That splits what two elements cause together equally between them, and would add up to the first part if second order were exact.", "Orbital moments are means over a site's atoms, projected on orthogonalised (Löwdin) atomic orbitals, in second variation, and positive where parallel to the atom's spin.", "The dipolar part is summed over the spin density of the run without spin–orbit coupling. It leaves out each atom's field on itself, taking an atom to be all the points that lie nearest to it. With touching spheres as the atoms, it would be −0.0013 meV per magnetic atom, in place of −0.0016.", "In its projected form, r²SCAN sees the spin density only along the direction that is being tested, so a tilt of the spins away from that direction has no exchange field.", "The finest k-mesh has 1,152 points. The directions' energies are summed on it by tetrahedra, which have no smearing but converge more slowly with the k-mesh. The density, the spin and orbital moments and the elements' shares have a Gaussian smearing of 0.1 eV. The PAW data and the cutoff, of 561 eV, are the defaults of the DFT code."]}, "run_times": {"this_property": ["r²SCAN single point (12 atoms, 144 k-points, spin-polarised): 73 s on 4 vCPUs (Intel Xeon).", "NumPy and SciPy, dipolar sum over the spin density: 14 s on 4 vCPUs (Intel Xeon).", "r²SCAN single point with force-theorem magnetic anisotropy, continued from the converged state (12 atoms, 144 k-points, 1,152-point k-mesh for the non-self-consistent bands, spin-polarised): 10 min on 4 vCPUs (Intel Xeon).", "Together these used 46 vCPU-minutes."]}}